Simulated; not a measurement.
{"formula": "Zn2Sn2Sb3As", "space_group": "C2", "property": "a calculation that gave no result", "of": {"calculation": "an absorption spectrum with spin–orbit coupling", "settings": {"gap": "HSE06", "wavelength": 589, "thickness": 500}}, "method": {"name": "an absorption spectrum with spin–orbit coupling, for the crystal as relaxed in r²SCAN+rVV10", "program": "dft"}, "notes": ["The remaining notes are on the crystal's structure and ground state.", "The ground state's two gaps alone don't show whether spin–orbit coupling has inverted the bands.", "With spin–orbit coupling a gap in r²SCAN+rVV10 is usually too narrow, unless the bands are inverted, so it needn't be nearer the real one than the gap without."], "caution": "The crystal's structure or ground state is in some doubt; see the notes after the results.", "structure": {"cell": {"a": 13.812, "b": 6.175, "c": 6.168, "beta": 116.41}, "sites": [["Zn", "4c", 0.1188, 0, 0.8542], ["Sn", "4c", 0.1221, 0.5257, 0.3825], ["Sb", "2a", 0, 0.2393, 0], ["Sb", "4c", 0.2496, 0.2633, 0.7793], ["As", "2b", 0, 0.7845, 0.5]], "relaxed_in": "r²SCAN+rVV10", "starting_structure": "a calculated one from the Open Quantum Materials Database"}, "ground_state": {"method": "r²SCAN+rVV10", "program": "dft", "energy_above_hull_meV_per_atom": 11, "magnetic_order": "none"}, "notes_on_the_results": {"notes": ["With spin–orbit coupling r²SCAN's bands have no gap, against 0.16 eV without it, and a metal's spectrum with the coupling hasn't been set up here.", "The remaining notes are on the crystal's structure and ground state.", "In r²SCAN+rVV10, a gap as narrow as this crystal's is often half the real one, or less."]}, "run_times": {"this_calculation": ["r²SCAN single point, 2 runs (8 atoms): 15 s (36 k-points) and 47 s (180 k-points) on 4 vCPUs (Intel Xeon).", "r²SCAN single point with band energies (8 atoms, 96 k-points, bands at 141 k-points): 14 s on 16 vCPUs (AMD EPYC).", "r²SCAN single point with band energies, 3 runs (8 atoms, 96 k-points, bands at 5 k-points): 17 to 33 s each on 4 vCPUs, summing to 80 s.", "r²SCAN+SOC single point with band energies (8 atoms, 72 k-points, with a search for the band edges over many further k-points): 3.4 min on 16 vCPUs (Intel Xeon).", "Together these used 68 vCPU-minutes."]}}